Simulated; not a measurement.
{"formula": "Cs2Rb2ZnBi2", "space_group": "R-3m", "property": "Bader charges", "method": {"name": "r²SCAN+rVV10, with Bader's analysis of the density", "program": "our DFT code", "known_error": "In our tests on over 100 crystals, our DFT code's and VASP's mean charges of an element differed by 0.01 e in the median, and by about 0.3 e at most, in perchlorates, where our DFT code's match a calculation with all the electrons."}, "notes": ["A Bader charge is not an oxidation state: in a salt it's usually smaller, and in an alloy it also counts how the atoms share the space.", "Our own script averages the atoms' charges, and gives any maximum of the density on a bond between two like atoms of a non-metal or metalloid to those atoms.", "The values leave out spin–orbit coupling.", "The remaining notes are on the crystal's structure and ground state.", "The ground state's two gaps alone don't show whether spin–orbit coupling has inverted the bands.", "Without spin–orbit coupling, the gap in r²SCAN+rVV10 of a compound of Pb, Bi or Po can be far wider than the real one, as it is in PbTe and Bi₂Te₃.", "With spin–orbit coupling a gap in r²SCAN+rVV10 is usually too narrow, unless the bands are inverted, so it needn't be nearer the real one than the gap without."], "values": {"mean_charges_e": {"Cs": 0.68, "Rb": 0.73, "Zn": -0.16, "Bi": -1.33}, "mean_basin_volumes_Å3": {"Cs": 46.5, "Rb": 36.6, "Zn": 33.6, "Bi": 70.6}}, "structure": {"cell": {"a": 6.329, "c": 31.118}, "sites": [["Cs", "6c", 0, 0, 0.2062], ["Rb", "6c", 0, 0, 0.3724], ["Zn", "3a", 0, 0, 0], ["Bi", "6c", 0, 0, 0.0817]], "relaxed_in": "r²SCAN+rVV10", "starting_structure": "a calculated one from the Open Quantum Materials Database"}, "ground_state": {"method": "r²SCAN+rVV10", "program": "our DFT code", "energy_above_hull_meV_per_atom": 16, "magnetic_order": "none"}, "notes_on_the_results": {"notes": ["The basins leave out 5% of the cell, where the density is under 0.001 electrons per bohr³."]}, "run_times": {"this_property": ["Our DFT code, r²SCAN+rVV10 single point with Bader charges (7 atoms, 108 k-points): 29 s on 4 vCPUs (Intel Xeon)."]}}